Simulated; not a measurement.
{"formula": "Ga3AlP4", "space_group": "P-43m", "property": "a dopant's or impurity's charge states, levels and formation energy", "of": {"defect": "C on P's site"}, "series": ["Guests on P's site in Ga3AlP4 (P-43m)", "C on P's site in different crystals"], "results": {"r²SCAN": {"method": {"name": "r²SCAN supercell at one k-point, searched from several starting structures in PBEsol, corrected for its size, and set against HSE06's band edges, with the energies of the states that are stable or nearly so from a larger supercell of 96 atoms", "program": "VASP 6.6.1 for the supercells and the alignment of the band edges, and our DFT code for the host's permittivities, gap in HSE06 and competing phases, with our own scripts for the search, the relaxations and the size correction", "known_error": "As it's run here, 23 levels of single acceptors were 0.20 eV from measured ones on average, or 48% of their mean depth, and mostly too deep. It gave no value for 1 more, which may be the harder ones. The tests of the method as it's run here weren't blind: the calculation, and our rules for which values count, were refined after results on those cases had been seen, though nothing was fitted to them. With earlier builds and no larger supercell, a blind test missed our pass mark on 15 acceptors, whose depths were 0.20 eV from measured ones on average (75% of the mean depth), and mostly too large. Formation energies were checked only for 8 interstitial 3d metals in Si, and were 0.43 eV (16%) from measured ones on average, and mostly too low.", "formation_energies": "They are VASP's, all shifted by under 0.01 eV, which is our DFT code's difference from it on single points at a charge of −1, each with its own elements. That is because VASP's PAW files here are lighter."}, "values": {"host_band_gap_in_HSE06_eV": 2.29, "stable_charges": [0, -1], "transition_levels": [{"charges": "0/-1", "rests_on": "a hydrogen-like model with r²SCAN's band mass", "above_valence_band_eV": 0.08, "below_conduction_band_eV": 2.21, "kind": "shallow acceptor"}], "formation_energy_with_fermi_level_at_valence_band_top_eV": {"0": 2.27, "-1": 2.34}, "formation_energy_with_fermi_level_in_mid_gap_eV": 1.2, "growth_for_these_energies": {"favours_the_defect": "most", "chemical_potentials_from_elements_at_0_K_eV": {"C": 0.0, "P": -1.05}, "in_equilibrium_with": ["elemental C", "elemental Ga", "solid GaP from the Materials Project"]}}, "bader_charges": {"method": "Bader's partition of r²SCAN's density in our DFT code, on VASP's structures and spins, in units of e. They are usually much smaller than formal charges.", "by_the_cell's_charge": {"−1": {"guest": -1.82, "atom_that_it_replaces": -1.24, "nearest_neighbours": [{"element": "Ga", "count": 3, "mean_charge": 1.02, "in_the_perfect_crystal": 0.92}, {"element": "Al", "count": 1, "mean_charge": 2.24, "in_the_perfect_crystal": 2.21}]}}}, "second_code": {"method": "Our DFT code repeated the stable states in r²SCAN as single points on VASP's structures and spins, with its own PAW files and its own energies of the elements. It then searched each for a lower electronic state, with the spin free and the atoms held. The structures, the band edges, any change in a larger supercell and any hydrogen-like estimate are taken from the first calculation, so those aren't checked.", "formation_energy_from_the_elements_in_mid_gap": {"VASP_eV": 2.25, "dft_eV": 2.25, "difference_as_percent": -0.1}, "search_by_charge": {"−1": "It found no state more than 0.05 eV lower."}}}, "HSE06": {"method": {"name": "HSE06 supercell at one k-point, with the atoms relaxed from where r²SCAN left them after a search in PBEsol, and corrected for its size, with r²SCAN's changes of energy in a larger supercell of 96 atoms", "program": "Our DFT code, after the semilocal runs in VASP 6.6.1, with our own scripts for the search, the relaxations and the size correction", "known_error": "As it's run here, 22 levels of single acceptors were 0.12 eV from measured ones on average, or 29% of their mean depth. It gave no value for 2 more, which may be the harder ones. The tests of the method as it's run here weren't blind: the calculation, and our rules for which values count, were refined after results on those cases had been seen, though nothing was fitted to them."}, "values": {"host_band_gap_eV": 2.29, "stable_charges": [0, -1], "transition_levels": [{"charges": "0/-1", "rests_on": "a hydrogen-like model with r²SCAN's band mass", "above_valence_band_eV": 0.08, "below_conduction_band_eV": 2.21, "kind": "shallow acceptor"}]}}, "DD-RSH-CAM": {"method": {"name": "DD-RSH-CAM supercell at one k-point, with the atoms relaxed from where r²SCAN left them after a search in PBEsol, and corrected for its size, with r²SCAN's changes of energy in a larger supercell of 96 atoms", "program": "Our DFT code, after the semilocal runs in VASP 6.6.1, with our own scripts for the search, the relaxations and the size correction", "known_error": "As it's run here, 20 levels of single acceptors were 0.53 eV from measured ones on average, or 122% of their mean depth, and mostly too deep. We count that as a miss. It gave no value for 4 more, which may be the harder ones. The tests of the method as it's run here weren't blind: the calculation, and our rules for which values count, were refined after results on those cases had been seen, though nothing was fitted to them."}, "values": {"host_band_gap_eV": 2.38, "stable_charges": [0, -1], "transition_levels": [{"charges": "0/-1", "rests_on": "a hydrogen-like model with r²SCAN's band mass", "above_valence_band_eV": 0.08, "below_conduction_band_eV": 2.3, "kind": "shallow acceptor"}]}}}, "agreement": "The functionals r²SCAN, HSE06 and DD-RSH-CAM agree that this defect can turn negative (an acceptor level), and that it is stable at a charge of 0 and −1. A level counts here however deep it is, and needn't dope the crystal. The one level that can be compared is (0/−1): r²SCAN, HSE06 and DD-RSH-CAM make it shallow by the same hydrogen-like model, and differ by under 1% of the gap. These results aren't independent: the hybrids start from r²SCAN's structures and spins, or from each other's, and try no other charge, and r²SCAN takes HSE06's band edges.", "formation_energy_from_the_elements_in_mid_gap": {"about": "The guest comes from its element at 0 K, and any atom that it replaces returns to its own, so no compound limits their chemical potentials. The Fermi level is in the middle of HSE06's gap, and each method has its own lowest charge there. The elements have r²SCAN's structures and magnetic orders in each method, but for weak moments and moves worth under 0.05 eV, and any change that r²SCAN found in a larger supercell is added in each. Unless it's noted otherwise, the r²SCAN and rev-vdW-DF2 values are VASP's, shifted by our DFT code's difference from it on single points in r²SCAN. The HSE06 value comes from the same code and supercells as its levels, with no dispersion forces. The rev-vdW-DF2 value comes from single points in VASP on r²SCAN's structures and spins, at each charge within 0.5 eV of the lowest in r²SCAN. HSE06's and rev-vdW-DF2's formation energies haven't been checked against measurements.", "r²SCAN": {"program": "VASP, shifted towards our DFT code", "charge": -1, "energy_eV": 2.25}, "HSE06": {"program": "our DFT code", "charge": -1, "energy_eV": 2.34, "by_charge_with_fermi_level_at_valence_band_top_eV": {"−1": 3.48}}, "rev-vdW-DF2": {"program": "VASP, shifted towards our DFT code", "charge": -1, "energy_eV": 1.9}, "agreement": {"on_the_sign": "they agree", "spread_eV": 0.44, "spread_as_percent_of_the_mean_size": 20}}, "explaining_quantities": {"about": "These are for the first supercell, and the charges that came out stable, except those whose energy is only an estimate. Each functional relaxes from the last one's structure, and stops once it's predicted to gain under 8 meV more (16 in r²SCAN, after its first step), so distances may be a few hundredths of an Å off its own minimum, or still the last one's. One k-point can split bonds that should be equal, by as much as 6% for a soft centre in a narrow gap, and so a splitting of that size doesn't show a real distortion. A guest's move off its site may be false too. Orbitals are Kohn–Sham ones at the supercell's one k-point, which misses the band edges, and count from that functional's own valence-band top with no correction for the cell's charge, so they aren't transition levels. The nearest atoms needn't all be bonded.", "host_band_edges_on_r²SCAN's_structure_with_the_mean_potentials_aligned": {"r²SCAN": {"valence_band_top_eV": 0.0, "conduction_band_bottom_eV": 1.89}, "HSE06": {"valence_band_top_eV": -0.26, "conduction_band_bottom_eV": 2.03}}, "host_static_permittivity_in_r²SCAN_principal_values": [10.9, 10.9, 10.9], "r²SCAN": {"moments_and_shares": "within VASP's atomic spheres", "nearest_atoms_of_the_replaced_atom_Å": {"Ga": [2.36, 2.36, 2.36], "Al": [2.36]}, "by_charge": {"-1": {"no_atom_moved_in_this_functional": true, "nearest_atoms_Å": {"Al": [2.0], "Ga": [2.04, 2.04, 2.04]}, "guest_off_its_site_Å": 0.03, "largest_move_of_a_host_atom_Å": 0.34, "the_cell's_moment_μB": 0, "highest_filled_orbital": {"eV": -0.48, "percent_on_the_guest": 3}, "lowest_empty_orbital": {"eV": 2.17, "percent_on_the_guest": 0}}}}, "HSE06": {"moments_and_shares": "Hirshfeld's and Voronoi's, in our DFT code", "nearest_atoms_of_the_replaced_atom_Å": {"Ga": [2.36, 2.36, 2.36], "Al": [2.36]}, "by_charge": {"-1": {"nearest_atoms_Å": {"Al": [2.0], "Ga": [2.04, 2.04, 2.04]}, "guest_off_its_site_Å": 0.03, "largest_move_of_a_host_atom_Å": 0.34, "the_cell's_moment_μB": 0, "highest_filled_orbital": {"eV": -0.51, "percent_on_the_guest": 2}, "lowest_empty_orbital": {"eV": 2.6, "percent_on_the_guest": 1}}}}, "DD-RSH-CAM": {"moments_and_shares": "Hirshfeld's and Voronoi's, in our DFT code", "nearest_atoms_of_the_replaced_atom_Å": {"Al": [2.35], "Ga": [2.37, 2.37, 2.37]}, "by_charge": {"-1": {"nearest_atoms_Å": {"Al": [1.99], "Ga": [2.04, 2.04, 2.04]}, "guest_off_its_site_Å": 0.03, "largest_move_of_a_host_atom_Å": 0.34, "the_cell's_moment_μB": 0, "highest_filled_orbital": {"eV": -0.49, "percent_on_the_guest": 2}, "lowest_empty_orbital": {"eV": 2.72, "percent_on_the_guest": 1}}}}}, "structure": {"host": {"relaxed_in": "r²SCAN", "relaxed_by": "our DFT code", "cell": {"a": 5.459}, "sites": [["Ga", "3c", 0, 0.5, 0.5], ["Al", "1a", 0, 0, 0], ["P", "4e", 0.25, 0.25, 0.25]], "starting_structure": "an ordered model of a disordered alloy, made by putting other elements into a structure from the Materials Project or the Crystallography Open Database and relaxing it with the learned potential PET-OMat"}, "defect_in_r²SCAN": {"supercell_vectors_Å": [[-5.459, -5.459, 5.459], [-5.459, 5.459, 5.459], [-5.459, 0.0, -10.919]], "the_16_nearest_atoms_from_the_guest_by_charge_Å": {"-1": [["Al", -1.15, -1.16, -1.15], ["Ga", -1.16, 1.18, 1.18], ["Ga", 1.19, -1.16, 1.18], ["Ga", 1.18, 1.18, -1.17], ["P", 0.0, -2.65, -2.66], ["P", -2.66, -2.66, 0.0], ["P", -2.66, 0.0, -2.66], ["P", 0.02, -2.66, 2.69], ["P", -2.66, 2.7, 0.03], ["P", 2.7, -2.66, 0.02], ["P", 0.04, 2.7, -2.66], ["P", -2.66, 0.03, 2.71], ["P", 0.0, 2.69, 2.68], ["P", 2.7, 0.03, -2.68], ["P", 2.69, 2.69, -0.01], ["P", 2.69, 0.0, 2.68]]}}}, "notes": {"on all the methods": ["Charges from +1 to −1 were calculated, in a supercell of 48 atoms whose images lie 9.5 Å apart. There, at one mean-value k-point, away from Γ, VASP relaxed 20 defect structures with PBEsol, and then, with r²SCAN, the best at each charge that the defect held. A relaxation stops, often at its first step in the second functional, once it is predicted to gain under 4 meV more in the first or 8 meV in the second (16 after its first step), and that gain is counted. One that runs out of steps may have up to 50 meV left. The size correction (after Kumagai and Oba) uses a static permittivity of 10.9. Of the structures in PBEsol, 4 began from random distortions, at a charge of −1. Where PBEsol left other forms near the best there, the lowest few were relaxed in r²SCAN too. Last, one in PBEsol began from the best structure of a nearby charge. That stage found no clearly lower state that is counted.", "Only the nearest neighbours are listed, so longer bonds may be left out.", "Every value leaves out spin–orbit coupling, which in r²SCAN narrows the host's gap by 0.02 eV (1%).", "The host was relaxed with its symmetry kept. On a coarser k-mesh that both codes took, VASP's gap with the supercell's PAW files differs from our DFT code's in HSE06 by +0.000 eV (+0.0%), and in DD-RSH-CAM by +0.007 eV (+0.3%).", "DD-RSH-CAM's share of exact exchange comes from the electronic permittivity in r²SCAN, and wasn't made self-consistent. Fitted to the screening in the random-phase approximation on r²SCAN's bands, its inverse range is 1.25 Å⁻¹.", "The search can still miss a lower structure. In 91 settled defects of a random sample, twelve further random starting structures at each charge that they held lowered the least energy at some Fermi level by over 0.1 eV in 11, in r²SCAN's first supercell. The median of those falls was 0.4 eV (17% of the gap), and the largest 1.9 eV. Counting unstable charges too, 27 of 424 states fell by over 0.1 eV. This record's values include no such further random structures.", "To scale any error here, 0.1 eV is 4.4% of this crystal's gap in HSE06. The tests and other runs of ours that the methods' notes cite mostly used earlier builds of the programs."], "on r²SCAN": ["Aligned by the mean electrostatic potential, HSE06's valence-band top lies 0.26 eV below r²SCAN's, and its conduction-band bottom 0.14 eV above r²SCAN's, whose gap is 1.89 eV with the supercell's settings. Unless it is said below, a deep level stays put while those edges move, so its depth changes by that edge's shift.", "With r²SCAN, VASP also relaxed the states that are stable or nearly so in a larger supercell, of 96 atoms whose images lie 13.4 Å apart, and corrected them likewise. That changed their energies by 0.00 eV at −1. The results include those changes, while the structures are the first cell's. Any other charge takes the change of the nearest one that was repeated. Counting from the valence-band top, the first cell alone gave (0/−1) shallow, about 0.076 eV from the valence-band top by a hydrogen-like model.", "The level (0/−1) is shallow: no deeper state of its hole was found by a search that began in PBEsol, and a hydrogen-like model with a calculated band mass of 0.67 free-electron masses binds it by roughly 0.076 eV.", "At a charge of −1, it has 1 Al at 2.00 Å and 3 Ga at 2.04 Å, where P had 3 Ga at 2.36 Å and 1 Al at 2.36 Å.", "These energies put the crystal 3 meV per atom above its competing phases of other formulas, which is within the functional's error, so it is taken as level with them, which narrows the chemical potentials' range or fixes them.", "With the Fermi level at the valence-band top, the formation energy is 3.63 eV at a charge of +1. By these runs that charge is never stable, and in a larger cell the defect may not keep it.", "The chemical potentials rest on energies at 0 K in r²SCAN, by our DFT code, of the elements, the host and any competing phases, each relaxed within its symmetry and searched for lower magnetic states in small cells. Those phases were picked from lists of known and predicted crystals by earlier calculations and learned potentials' estimates, so one may have been missed. Unmeasured cells that seem to be only the host with a little of the guest weren't counted."], "on HSE06": ["Our DFT code then relaxed the perfect cell and four of the defect's structures in HSE06, on the same lattice. The perfect cell's atoms hardly moved. The valence-band top and the gap of 2.29 eV are HSE06's by our DFT code for the crystal's own cell, whose atoms were relaxed likewise, but on a k-mesh and with its symmetry kept. That hardly changed the gap.", "At each structure's end our DFT code searched for a lower electronic state, with the net spin free. The atoms were held in that search, so it can miss a state that is lower only once they have moved. For the states that count it found none more than 0.03 eV lower.", "With r²SCAN, VASP also relaxed the states that are stable or nearly so in a larger supercell, of 96 atoms whose images lie 13.4 Å apart, and corrected them likewise. That changed their energies by 0.00 eV at −1. HSE06 wasn't run in that cell, and its energies at those charges are given the same changes. Any other charge takes the change of the nearest one that was repeated.", "As the Fermi level rises through the gap, the defect's charge goes from 0 to −1. (0/−1) is shallow: no deeper state of its hole was found, and a hydrogen-like model with a calculated band mass of 0.67 free-electron masses binds it by roughly 0.076 eV. No positive state was found to be stable in the gap.", "Counting from the valence-band top, the study from r²SCAN's energies, in the same gap, has (0/−1) shallow, about 0.076 eV from the valence-band top by a hydrogen-like model.", "At a charge of −1, it has 1 Al at 2.00 Å and 3 Ga at 2.04 Å, where P had 3 Ga at 2.36 Å and 1 Al at 2.36 Å.", "The defect's own relaxation in HSE06 gained 0.01 eV at +1, 0.01 eV at 0 and 0.00 eV at −1.", "These further numbers aren't settled. Another state at a charge of 0 isn't counted, since some of the charge is in a band. If it is counted, then by HSE06's own states, at +1, 0 and −1, (0/−1) lies 0.27 eV inside the valence band. The energy of so spread a hole depends on the cell. At its one k-point, the perfect crystal's highest filled level lies 0.65 eV below the valence-band top, and the hole gains up to 0.13 eV by exchange with itself.", "A shallow level's depth isn't the hybrid's own, since the model takes the mass and permittivity that the study in r²SCAN used."], "on DD-RSH-CAM": ["Our DFT code then relaxed the perfect cell and four of the defect's structures in DD-RSH-CAM, on the same lattice. The perfect cell's atoms moved by up to 0.01 Å, which gained 0.01 eV, and the defect's structures were given the same moves beforehand. The valence-band top and the gap of 2.38 eV are DD-RSH-CAM's by our DFT code for the crystal's own cell, whose atoms were relaxed likewise, but on a k-mesh and with its symmetry kept. That widened the gap by 0.01 eV. DD-RSH-CAM's share of exact exchange falls from 100% at short range to 11% at long range, which is the inverse of the crystal's electronic permittivity, and is half way between at 0.4 Å.", "At each structure's end our DFT code searched for a lower electronic state, with the net spin free. The atoms were held in that search, so it can miss a state that is lower only once they have moved. For the states that count it found none more than 0.03 eV lower.", "With r²SCAN, VASP also relaxed the states that are stable or nearly so in a larger supercell, of 96 atoms whose images lie 13.4 Å apart, and corrected them likewise. That changed their energies by 0.00 eV at −1. DD-RSH-CAM wasn't run in that cell, and its energies at those charges are given the same changes. Any other charge takes the change of the nearest one that was repeated.", "As the Fermi level rises through the gap, the defect's charge goes from 0 to −1. (0/−1) is shallow: no deeper state of its hole was found, and a hydrogen-like model with a calculated band mass of 0.67 free-electron masses binds it by roughly 0.076 eV. No positive state was found to be stable in the gap.", "Counting from the valence-band top, the study from r²SCAN's energies, in HSE06's gap of 2.3 eV, has (0/−1) shallow, about 0.076 eV from the valence-band top by a hydrogen-like model.", "At a charge of −1, it has 1 Al at 1.99 Å and 3 Ga at 2.04 Å, where P had 1 Al at 2.35 Å and 3 Ga at 2.37 Å.", "The defect's own relaxation in DD-RSH-CAM gained 0.01 eV at +1, 0.02 eV at 0 and 0.00 eV at −1.", "These further numbers aren't settled. Another state at a charge of 0 isn't counted, since some of the charge is in a band. If it is counted, then by DD-RSH-CAM's own states, at +1, 0 and −1, (0/−1) lies 0.15 eV inside the valence band. The energy of so spread a hole depends on the cell. At its one k-point, the perfect crystal's highest filled level lies 0.63 eV below the valence-band top, and the hole gains up to 0.21 eV by exchange with itself.", "A shallow level's depth isn't the hybrid's own, since the model takes the mass and permittivity that the study in r²SCAN used."]}, "run_times": ["HSE06 single point, with a search for lower states, in our DFT code (48 atoms): 264 s on 8 vCPUs (Intel Xeon).", "HSE06 relaxation, with a search for lower states, in our DFT code, 5 runs (48 atoms): 112 to 777 s each on 8 vCPUs (AMD EPYC, Intel Xeon).", "HSE06 band edges of the host in our DFT code, 2 runs (8 atoms): 19 to 21 s each on 16 vCPUs (Intel Xeon).", "HSE06 relaxation of the host's own cell in our DFT code (8 atoms): 9 s on 8 vCPUs (AMD EPYC).", "DD-RSH-CAM single point, with a search for lower states, in our DFT code (48 atoms): 128 s on 8 vCPUs (AMD EPYC).", "DD-RSH-CAM relaxation, with a search for lower states, in our DFT code, 5 runs (48 atoms): 82 to 335 s each on 8 vCPUs (AMD EPYC, Intel Xeon).", "DD-RSH-CAM band edges of the host in our DFT code, 2 runs (8 atoms): 19 to 20 s each on 16 vCPUs (Intel Xeon).", "DD-RSH-CAM relaxation of the host's own cell in our DFT code (8 atoms): 35 s on 8 vCPUs (Intel Xeon).", "HSE06 single point of a reference in our DFT code, 2 runs (4 atoms): 16 s each on 8 vCPUs (AMD EPYC).", "r²SCAN single point, with a search for lower states, in our DFT code, 2 runs (48 atoms): 28 to 60 s each on 8 vCPUs (AMD EPYC, Intel Xeon).", "r²SCAN single point of a reference in our DFT code, 2 runs (4 atoms): 3 to 4 s each on 8 vCPUs (AMD EPYC)."]}